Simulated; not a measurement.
{"formula": "Cs3Tl2Br5Cl2", "space_group": "I4/mmm", "property": "relaxed structure and formation energy", "method": {"name": "r²SCAN+rVV10", "program": "our DFT code"}, "notes": ["A learned potential took the relaxation's first steps, and DFT finished it. No distortion of lower symmetry was looked for, except any that an order of spins or orbitals brings, so the crystal may be unstable against one.", "The values with spin–orbit coupling rest on a further run, with no atom moved. All the others leave it out. In our tests on six compounds, our DFT code and VASP differed by 0.01 eV per atom on average in the coupling's effect on the formation energy.", "The hull is built from a list of measured and predicted phases of these elements, in the same method. Most of those were relaxed by a learned potential and then loosely by DFT, which in a few left the potential's cell as it was.", "Without spin–orbit coupling, which lowers free atoms of Tl, Pb, Bi and Po, the cohesive energy is too high.", "The states at the Fermi level are averaged over about 0.1 eV.", "A label such as Cs1 counts that element's sites, in the structure's order.", "The formation energy is relative to bcc Cs, hcp Tl, solid Br₂ and Cl₂ molecules.", "Our list of phases has no other structure of this formula, so none was compared."], "caution": "Some of these results are doubtful; see the notes after them.", "structure": {"cell": {"a": 5.671, "c": 28.854}, "sites": [["Cs", "2a", 0, 0, 0], ["Cs", "4e", 0, 0, 0.1843], ["Tl", "4e", 0, 0, 0.397], ["Br", "2b", 0, 0, 0.5], ["Br", "8g", 0, 0.5, 0.0987], ["Cl", "4e", 0, 0, 0.3009]], "relaxed_in": "r²SCAN+rVV10", "before_relaxation": {"source": "a calculated one from the Alexandria database", "space_group": "I4/mmm", "cell": {"a": 5.833, "c": 29.286}, "sites": [["Cs", "2a", 0, 0, 0], ["Cs", "4e", 0, 0, 0.1848], ["Tl", "4e", 0, 0, 0.3968], ["Br", "2b", 0, 0, 0.5], ["Br", "8g", 0, 0.5, 0.0997], ["Cl", "4e", 0, 0, 0.3012]]}}, "values": {"formation_energy_eV_per_atom": -1.474, "energy_above_hull_meV_per_atom": 50, "cohesive_energy_eV_per_atom": 2.9, "band_gap_eV": 0.0, "states_at_fermi_level_per_eV_per_atom": 0.17, "unenhanced_sommerfeld_coefficient_mJ_per_K2_per_mol_of_atoms": 0.4, "density_g_per_cm3": 4.57, "volume_Å3_per_atom": 38.66, "magnetic_order": "none", "formation_energy_with_spin_orbit_eV_per_atom": -1.455, "band_gap_with_spin_orbit_eV": 0.0, "states_at_fermi_level_with_spin_orbit_per_eV_per_atom": 0.17, "dimensions_of_bonding": 3, "is_polar": false, "nearest_neighbours_Å": {"Tl–Cl": 2.77, "Tl–Br": 2.84, "Cs–Cl": 3.36, "Cs–Br": 3.76}, "neighbours": {"Cs1": "12 Br (4 at 4.01 and 8 at 4.02 Å) [CsBr₁₂ cuboctahedron]", "Cs2": "5 Cl (1 at 3.36 and 4 at 4.03 Å) and 4 Br at 3.76 Å", "Tl": "1 Cl at 2.77 Å and 5 Br (4 at 2.84 and 1 at 2.97 Å) [TlClBr₅ octahedron]", "Br1": "2 Tl at 2.97 Å (180° apart) and 4 Cs at 4.01 Å", "Br2": "2 Tl at 2.84 Å (175° apart) and 4 Cs (2 at 3.76 and 2 at 4.02 Å)", "Cl": "1 Tl at 2.77 Å and 5 Cs (1 at 3.36 and 4 at 4.03 Å)"}, "lowest_mixture_of_other_formulas": [{"formula": "Cs11Tl6Br29", "space_group": "C2", "share_of_atoms": 0.426, "formation_energy_eV_per_atom": -1.36, "structure_is_by_analogy": true}, {"formula": "Cs3TlCl6", "space_group": "Pbcm", "share_of_atoms": 0.278, "formation_energy_eV_per_atom": -1.866, "structure_is_by_analogy": true}, {"formula": "TlBr", "space_group": "Pm-3m", "share_of_atoms": 0.167, "formation_energy_eV_per_atom": -0.954, "structure_is_from": "the Materials Project"}, {"formula": "CsBr", "space_group": "Pm-3m", "share_of_atoms": 0.13, "formation_energy_eV_per_atom": -2.06, "structure_is_from": "the Materials Project"}], "energy_above_that_mixture_meV_per_atom": 50}, "notes_on_the_results": {"notes": ["Through its 5 Br and 1 Cl, Tl shares corners with 5 Tl (Tl–Br–Tl 175 to 180°). That count leaves out Cs.", "No moments survive from a start with parallel spins.", "In our runs, under 1% of the halogen-rich crystals that began from a measured structure were metals without moments. So the real crystal may distort, split its valences or take moments, and have a gap, though HSE06 seldom opened one in such a metal's own structure."], "on_the_method": {"known_error": "On compounds with a large volume per atom in our tests, it missed measured formation enthalpies by 0.06 eV per atom and volumes by 1.7% on average. Its competing phases and elements may have used any of our builds. Put on one zero, their energies agreed within 0.13 meV per atom in nine of ten, but about one magnetic run in fifty ended in another state."}}, "run_times": {"relaxation_and_ground_state": ["The learned potential PET-MAD, first guess at the structure, which DFT may not use (12 atoms): 7 s on 4 vCPUs (AMD EPYC).", "Our DFT code, r²SCAN+rVV10 single point, 3 runs (12 atoms): from 10 s (49 k-points, light settings) to 23 s (25 k-points, spin-polarised) on 4 vCPUs (Intel Xeon), summing to 47 s.", "Our DFT code, r²SCAN+rVV10 relaxation, 2 runs (12 atoms): 8 s (243 k-points, 5 steps) and 16 s (100 k-points, 7 steps) on 16 vCPUs.", "Our DFT code, r²SCAN+rVV10 single point with band energies (12 atoms, 100 k-points, bands at 60 k-points): 6 s on 16 vCPUs (AMD EPYC).", "Our DFT code, r²SCAN+rVV10 single point with density of states (12 atoms, 49 k-points, 392-point k-mesh for the density of states): 10 s on 16 vCPUs (Intel Xeon).", "Our DFT code, r²SCAN+rVV10+SOC single point with density of states (12 atoms, 49 k-points, 392-point k-mesh for the density of states): 28 s on 16 vCPUs (Intel Xeon).", "Together these used 22 vCPU-minutes."]}}